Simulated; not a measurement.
{"material": "HfO2 with Ti on 12.5% of the cation sites, as a (001) film at +2% biaxial strain", "series": ["HfO2 with n Ti on cation sites, in a cell of 32 formula units, as a (001) film at +2% strain: the number n changes", "Fluorite oxides with 4 Ti on cation sites, in a cell of 32 formula units, as a (001) film at +2% strain: the host changes", "HfO2 with 4 X on cation sites, in a cell of 32 formula units, as a (001) film at +2% strain: the element X changes", "HfO2 with 4 Ti on cation sites, in a cell of 32 formula units, as a (001) film: the strain changes"], "method": "Plane-wave PAW DFT in our DFT code, with static nuclei, in a neutral periodic cell of 32 formula units, Hf28Ti4O64. Structures were searched with the learned potential PET-MAD, which also proposed the steps, and relaxed on r²SCAN+rVV10's forces at the k-point (¼, ¼, ¼). Values in r²SCAN, PBEsol and LDA are each relaxed again in that functional, on its own lattice, and HSE06's are single points on the r²SCAN+rVV10 structures. Energies, gaps and charges are taken on four k-points that include Γ, after a search for lower electronic states, which also tries spin in the main method, and in the others if the gap is narrow. A gap is between the last filled and the first empty level there, a defect's included. The smooth cutoff is centred at 570 eV, or 510 eV in HSE06. The film is a bulk cell with no surfaces, whose plane is held at this strain from the same composition's stress-free polar phase (positive is tensile). It can stretch and shear out of that plane. The polar phase's long axis is a, its polar and spacer layers alternate along b, and its polar axis is c. Space groups are those of the pure oxides. The starting state was tested for a plateau by relaxing its atoms further, towards 0.001 eV/Å, and then its cell if they moved, and any fall of over 0.5 meV per formula unit was kept. The reversed states and any minimum on a route weren't tested so. The cations are in one fixed quasi-random arrangement. Coordinations are Hoppe's effective ones, with their weighted bond lengths. The dopants' and vacancies' sites aren't searched again in the reversed state, so it can differ in energy. Uniform reversal is a climbing elastic band on which the rows of anions along c are held in step, as is the ions' net shift along a and b. The atoms are otherwise free. A barrier is its top over the starting state. That top wasn't tested for a second unstable direction, so a lower way may lie beside it. The polarisation is half the charge that a reversal moves along c, by Berry phases. Those phases, and the images' and the reversed state's energies, are at (¼, ¼, ¼). The steepest slope is the field along c at which the band's own path would run downhill throughout. Nothing is relaxed in a field, so it only estimates the intrinsic coercive field. Real films switch by nuclei and moving walls, at lower fields. The free path holds no atoms, and its barrier depends on the cell's size. It was searched with PET-MAD, on which its way between the saddles rests. The other methods have only the saddle that is highest in the main one.", "known_errors": ["The checks against measurements give mean differences, for r²SCAN+rVV10 unless another method is named. Our marks were set beforehand. A value's is in brackets, and changes between compositions or stresses have to be within 50% of their size, with 80% going the right way.", "The polarisation by the tetragonal route, against spontaneous ones inferred from Y-doped HfO2 films: 12% off on 3 values (mark 20%). This met our marks.", "That polarisation, against √3 times the remanent one of (111) HfO2 films with Ce, Y or Zr: 2.1 times as large on 5 values (mark 20%); the changes are 46% off; 2 of 2 go the right way. This missed our marks. A remanent value counts only the part of a film that is polar and switches.", "The steepest slope of a uniform reversal's energy against its polarisation, on the route where it's least, against the coercive fields along c of (111) HfO2 films with Ce, Y or Zr: 7.7 times as large on 5 values (mark 50%). This missed our marks. Films switch by nuclei and moving walls.", "Barriers have no measured values. Other dopants weren't checked, nor the effects of vacancies or strain.", "VASP's r²SCAN+rVV10 differs by 4% on 22 barriers (of 74 meV per formula unit on average).", "In undoped crystals, on 24 barriers (of 106 meV per formula unit on average), the differences from the RPA are 5% for r²SCAN+rVV10, 7% for r²SCAN, 5% for PBEsol, 9% for LDA and 12% for HSE06.", "The free path is searched twice, the second time harder, and the lower sound one is kept. ", "Our DFT code warns that the Berry phases' mesh is coarse, but 2×2×4 k-points changed 15 polarisations by 0.3% at most.", "Another quasi-random arrangement of the dopants changed 48 uniform barriers by 11% on average, and 37 meV per formula unit at most."], "doubts": ["Some of these results are doubtful; see the notes after them."], "starting_state": {"r²SCAN+rVV10": {"a_b_c_A": [5.316, 5.077, 4.978], "angles_deg": [90.6, 89.6, 90.0], "volume_per_cation_site_A3": 33.59, "by_element": {"Ti": {"coordination": 5.6, "bond_A": 1.989, "bader_charge_e": 2.36}, "Hf": {"coordination": 6.5, "bond_A": 2.13, "bader_charge_e": 2.73}, "O": {"coordination": 3.2, "bond_A": 2.109, "bader_charge_e": -1.34}}, "mean_anion_shifts_from_fluorite_A": {"tetragonal_along_a": 0.398, "polar_along_c": 0.228, "antipolar_along_c": 0.266}, "mean_stress_in_the_plane_GPa": 6.7}, "gap_eV": {"r²SCAN+rVV10": 3.35, "HSE06": 4.64}}, "uniform_reversal": {"by the tetragonal structure": {"motion": "The threefold oxygens go back through their fluorite sites, and the same layers end polar.", "barrier_meV_per_formula_unit": null, "polarisation_uC_per_cm2": {"r²SCAN+rVV10": 40.5, "PBEsol": 41.6, "LDA": 48.6}, "reversed_state's_energy_meV_per_formula_unit": {"r²SCAN+rVV10": 5.3, "PBEsol": 5.0, "LDA": 3.6}, "no_field": "The r²SCAN+rVV10 band left this route.", "r²SCAN+rVV10": {"tetragonal_minimum": "a distorted one, in which only 32% of the Hf and Zr that could have eight bonds keep them", "note": "A structure on the way lies below both polar states, so they're only metastable against it.", "anions'_mean_travel_against_the_cations_A": 0.459, "effective_charge_of_an_anion_over_that_travel_e": -1.85, "images": {"charge_switched_uC_per_cm2": [0.0, 4.6, 8.9, 14.1, 22.9, 30.0, 34.5, 38.3, 39.4, 40.9, 42.2, 42.6, 42.1, 43.0, 43.4, 42.5, 41.7, 41.8, 40.9, 47.2, 55.7, 65.2, 71.2, 75.8, 81.0], "energy_meV_per_formula_unit": [0.0, 1.1, -6.4, -11.8, -5.5, -22.2, -45.7, -44.9, -23.3, 1.4, 14.7, 17.3, 14.5, 18.7, 20.4, 17.6, 5.1, -20.3, -48.9, -32.3, -3.9, -8.4, -4.5, 5.5, 5.3], "largest_force_left_eV_per_A": 0.05}}, "top": {"r²SCAN+rVV10": {"a_b_c_A": [5.316, 5.077, 5.002], "angles_deg": [90.6, 85.5, 90.0], "volume_per_cation_site_A3": 33.65, "by_element": {"Ti": {"coordination": 4.4, "bond_A": 1.9, "bader_charge_e": 2.33}, "Hf": {"coordination": 6.3, "bond_A": 2.12, "bader_charge_e": 2.73}, "O": {"coordination": 3.0, "bond_A": 2.09, "bader_charge_e": -1.34}}, "mean_anion_shifts_from_fluorite_A": {"tetragonal_along_a": 0.37, "polar_along_c": -0.017, "antipolar_along_c": -0.03}, "mean_stress_in_the_plane_GPa": 3.3}, "gap_eV": {"r²SCAN+rVV10": 3.64, "HSE06": 4.93}}}, "with the layers changing roles": {"motion": "The spacer layers turn polar as the polar ones turn into spacers. Halfway is the Pbcn structure, or the tetragonal one where the antipolar shift vanishes.", "barrier_meV_per_formula_unit": {"r²SCAN+rVV10": 1.2, "PBEsol": 0.6, "LDA": 4.8}, "HSE06_along_the_band": {"about": "The r²SCAN+rVV10 top is image 1, where the start is 0. HSE06 was run on each inner image whose r²SCAN+rVV10 energy over the start is positive and exceeds 80% of HSE06's at that top, and its highest counts as its top. Its own path wasn't relaxed.", "energy_by_image_meV_per_formula_unit": {"1": -1.6}}, "polarisation_uC_per_cm2": {"r²SCAN+rVV10": 39.3, "PBEsol": 40.4, "LDA": 46.7}, "steepest_slope_as_a_field_there_and_back_MV_per_cm": {"r²SCAN+rVV10": [29.2, 28.0], "PBEsol": [33.5, 29.6], "LDA": [39.2, 32.6]}, "reversed_state's_energy_meV_per_formula_unit": {"r²SCAN+rVV10": -3.3, "PBEsol": -3.1, "LDA": -1.1}, "antipolar_shift_near_halfway_A": {"r²SCAN+rVV10": 0.29, "PBEsol": 0.3, "LDA": 0.3}, "r²SCAN+rVV10": {"note": "A structure on the way lies below both polar states, so they're only metastable against it.", "anions'_mean_travel_against_the_cations_A": 0.446, "effective_charge_of_an_anion_over_that_travel_e": -1.85, "images": {"charge_switched_uC_per_cm2": [0.0, 3.4, 7.4, 10.1, 17.8, 25.4, 32.1, 37.5, 40.1, 42.0, 47.4, 54.9, 64.1, 70.3, 75.1, 78.7], "energy_meV_per_formula_unit": [0.0, 1.1, -3.7, -13.1, -8.2, -8.2, -28.3, -55.9, -68.4, -57.2, -29.6, -5.7, -7.6, -6.6, -2.0, -3.3], "largest_force_left_eV_per_A": 0.05}}, "top": {"r²SCAN+rVV10": {"a_b_c_A": [5.316, 5.077, 4.988], "angles_deg": [90.6, 88.5, 90.0], "volume_per_cation_site_A3": 33.65, "by_element": {"Ti": {"coordination": 5.6, "bond_A": 1.986, "bader_charge_e": 2.36}, "Hf": {"coordination": 6.4, "bond_A": 2.124, "bader_charge_e": 2.73}, "O": {"coordination": 3.2, "bond_A": 2.104, "bader_charge_e": -1.34}}, "mean_anion_shifts_from_fluorite_A": {"tetragonal_along_a": 0.406, "polar_along_c": 0.208, "antipolar_along_c": 0.271}, "mean_stress_in_the_plane_GPa": 5.5}, "gap_eV": {"r²SCAN+rVV10": 3.38, "HSE06": 4.66}}}, "across the cation planes": {"motion": "The threefold oxygens go on through a plane of cations, by the Pbcm structure. That moves charge the opposite way to the other two routes.", "barrier_meV_per_formula_unit": {"r²SCAN+rVV10": 158.5, "PBEsol": 156.5, "LDA": 139.6, "HSE06": 197.9}, "polarisation_uC_per_cm2": {"r²SCAN+rVV10": 79.2, "PBEsol": 78.4, "LDA": 73.1}, "steepest_slope_as_a_field_there_and_back_MV_per_cm": {"r²SCAN+rVV10": [15.3, 15.2], "PBEsol": [15.5, 15.4], "LDA": [15.4, 15.5]}, "reversed_state's_energy_meV_per_formula_unit": {"r²SCAN+rVV10": 0.3, "PBEsol": 0.5, "LDA": 0.5}, "r²SCAN+rVV10": {"anions'_mean_travel_against_the_cations_A": 0.796, "effective_charge_of_an_anion_over_that_travel_e": -2.09, "images": {"charge_switched_uC_per_cm2": [0.0, 9.6, 21.9, 37.3, 56.5, 78.6, 101.1, 120.6, 136.4, 148.8, 158.5], "energy_meV_per_formula_unit": [0.0, 9.5, 40.6, 89.1, 136.5, 158.6, 135.8, 87.3, 37.7, 8.2, 0.3], "largest_force_left_eV_per_A": 0.03}}, "top": {"r²SCAN+rVV10": {"a_b_c_A": [5.316, 5.077, 4.816], "volume_per_cation_site_A3": 32.5, "by_element": {"Ti": {"coordination": 5.6, "bond_A": 1.999, "bader_charge_e": 2.34}, "Hf": {"coordination": 6.5, "bond_A": 2.148, "bader_charge_e": 2.73}, "O": {"coordination": 3.2, "bond_A": 2.115, "bader_charge_e": -1.34}}, "mean_anion_shifts_from_fluorite_A": {"tetragonal_along_a": 0.364, "polar_along_c": 0.602, "antipolar_along_c": 0.602}, "mean_stress_in_the_plane_GPa": 10.8}, "gap_eV": {"r²SCAN+rVV10": 3.1, "HSE06": 4.36}}}}, "easiest_uniform_route": {"r²SCAN+rVV10": "with the layers changing roles", "PBEsol": "with the layers changing roles", "LDA": "with the layers changing roles"}, "lowest_free_path_found": {"search": "PET-MAD relaxed 14 paths, towards 3 reversed states. The one that was kept, by its r²SCAN+rVV10 top, began as the route with the layers changing roles, taken as a moving front. It has 1 high summit in PET-MAD, of which r²SCAN+rVV10 refined 1.", "barrier_meV_per_formula_unit": {"r²SCAN+rVV10": 0.6, "PBEsol": 0.3, "LDA": 3.4}, "note": "Its rows of oxygen are in step at its top, as at a saddle of uniform reversal, though a single atom can lead the motion there.", "PET-MAD": {"deepest_well_on_the_way_under_both_polar_states_meV_per_formula_unit": 75}, "r²SCAN+rVV10": {"barrier_eV_per_cell": 0.02, "rows_of_oxygen_at_the_top": {"under a fifth of the way": 16, "on their way": 0, "over four fifths of the way": 0}}, "top": {"r²SCAN+rVV10": {"a_b_c_A": [5.316, 5.077, 4.985], "angles_deg": [90.5, 88.8, 90.0], "volume_per_cation_site_A3": 33.63, "by_element": {"Ti": {"coordination": 5.6, "bond_A": 1.986, "bader_charge_e": 2.36}, "Hf": {"coordination": 6.4, "bond_A": 2.125, "bader_charge_e": 2.73}, "O": {"coordination": 3.2, "bond_A": 2.106, "bader_charge_e": -1.34}}, "mean_anion_shifts_from_fluorite_A": {"tetragonal_along_a": 0.403, "polar_along_c": 0.213, "antipolar_along_c": 0.268}, "mean_stress_in_the_plane_GPa": 5.9}, "gap_eV": {"r²SCAN+rVV10": 3.38, "HSE06": 4.67}}}, "changes": {"from": "HfO2 with Ti on 12.5% of the cation sites, as a (001) film at 0% biaxial strain", "the barrier to uniform reversal with the layers changing roles, in meV per formula unit": {"r²SCAN+rVV10": -42.7, "PBEsol": -32.9, "LDA": -44.4, "methods_agree_on_the_sign": "yes among these, but the polar phase isn't kept in r²SCAN"}, "the barrier to uniform reversal across the cation planes, in meV per formula unit": {"r²SCAN+rVV10": 20.3, "PBEsol": 18.1, "LDA": 4.9, "HSE06": 34.3, "methods_agree_on_the_sign": "yes among these, but the polar phase isn't kept in r²SCAN"}, "the barrier on the lowest free path found, in meV per formula unit": {"r²SCAN+rVV10": -31.8, "PBEsol": -28.2, "LDA": -26.2, "methods_agree_on_the_sign": "yes among these, but the polar phase isn't kept in r²SCAN", "note": "The other case's record lists a doubt on this. The two paths lead to different reversed states, by different routes, which the methods can rank differently. The two paths differ in kind, as only one has its rows in step at its top."}, "the polarisation that reverses by the tetragonal structure, in μC/cm²": {"r²SCAN+rVV10": -13.9, "PBEsol": -13.4, "LDA": -9.9, "methods_agree_on_the_sign": "yes among these, but the polar phase isn't kept in r²SCAN"}, "the polarisation that reverses across the cation planes, in μC/cm²": {"r²SCAN+rVV10": 9.4, "PBEsol": 9.2, "LDA": 5.4, "methods_agree_on_the_sign": "yes among these, but the polar phase isn't kept in r²SCAN"}}, "r²SCAN+rVV10_structure_at_the_top_with_the_layers_changing_roles": {"cell_A": [[10.633, 0.0, 0.0], [0.0, 10.154, 0.0], [0.264, -0.097, 9.972]], "fractional_positions": {"Ti": "0.0268 0.9914 0.0098; 0.2205 0.5063 0.2620; 0.5284 0.4938 0.5131; 0.4780 0.7446 0.7385", "Hf": "0.0186 0.0089 0.4980; 0.9871 0.2359 0.2408; 0.9775 0.2382 0.7538; 0.0207 0.5086 0.0018; 0.0097 0.4979 0.5063; 0.9835 0.7395 0.2522; 0.9891 0.7440 0.7494; 0.2394 0.0118 0.2466; 0.2286 0.0074 0.7559; 0.2686 0.2620 0.0161; 0.2648 0.2439 0.5021; 0.2359 0.5083 0.7431; 0.2715 0.7375 0.9956; 0.2632 0.7445 0.4989; 0.5084 0.9956 0.0108; 0.5146 0.0065 0.4968; 0.4920 0.2508 0.2532; 0.4766 0.2386 0.7528; 0.5204 0.5158 0.9885; 0.4822 0.7366 0.2497; 0.7376 0.0076 0.2426; 0.7246 0.0099 0.7549; 0.7615 0.2549 0.0065; 0.7679 0.2387 0.4979; 0.7305 0.5095 0.2527; 0.7379 0.5143 0.7441; 0.7671 0.7464 0.0000; 0.7657 0.7529 0.5089", "O": "0.1434 0.1418 0.1232; 0.1154 0.1453 0.3753; 0.1374 0.1448 0.6294; 0.0785 0.1136 0.8751; 0.0769 0.4029 0.1722; 0.1842 0.4098 0.4258; 0.0696 0.4053 0.6780; 0.1839 0.4083 0.9197; 0.1462 0.6383 0.1299; 0.0939 0.6300 0.3759; 0.1393 0.6402 0.6236; 0.1152 0.6455 0.8760; 0.0739 0.9069 0.1758; 0.1844 0.9064 0.4177; 0.0745 0.9032 0.6669; 0.1838 0.9045 0.9306; 0.3931 0.1244 0.1266; 0.3657 0.1138 0.3760; 0.3850 0.1009 0.6274; 0.3351 0.1271 0.8760; 0.3221 0.3640 0.1899; 0.4385 0.3548 0.4334; 0.3198 0.3430 0.6735; 0.4334 0.3491 0.9276; 0.4001 0.6225 0.1059; 0.3305 0.6258 0.3457; 0.3980 0.6088 0.6044; 0.3664 0.6084 0.8585; 0.3324 0.8598 0.1576; 0.4295 0.8442 0.4241; 0.3208 0.8357 0.6807; 0.4340 0.8429 0.9072; 0.6408 0.1405 0.1229; 0.6144 0.1432 0.3736; 0.6340 0.1396 0.6247; 0.5831 0.1244 0.8729; 0.5771 0.4039 0.1627; 0.6825 0.4029 0.4273; 0.5700 0.4066 0.6765; 0.6856 0.4121 0.9178; 0.6432 0.6436 0.1221; 0.5865 0.6180 0.3709; 0.6426 0.6338 0.6142; 0.6115 0.6513 0.8626; 0.5732 0.9045 0.1796; 0.6821 0.9076 0.4225; 0.5673 0.8894 0.6686; 0.6836 0.9105 0.9331; 0.8958 0.1023 0.1083; 0.8658 0.1060 0.3657; 0.8866 0.1065 0.6192; 0.8282 0.1382 0.8582; 0.8241 0.3421 0.1808; 0.9335 0.3398 0.4190; 0.8242 0.3508 0.6644; 0.9343 0.3477 0.9291; 0.8913 0.6064 0.1252; 0.8461 0.6180 0.3746; 0.8912 0.6147 0.6240; 0.8650 0.6154 0.8732; 0.8229 0.8415 0.1761; 0.9338 0.8455 0.4278; 0.8208 0.8456 0.6842; 0.9377 0.8568 0.9285"}}, "notes_on_the_results": {"doubts": ["In r²SCAN, the polar phase distorted past our own limits for counting it as that phase, or changed its variant. It ended 0.33 Å rms from the pure polar phase, with 8 atoms over 0.7 Å from its sites, and 41% of the way to the monoclinic phase.", "In r²SCAN+rVV10 the band by the tetragonal structure falls into another phase, and has its top between two forms of that, so its top (20.2 meV per formula unit) isn't counted as this route's barrier, and nor are the other methods'.", "In r²SCAN+rVV10 the band with the layers changing roles passes through a structure 65 meV per formula unit below both polar states. The barrier that is given counts from the start, and the climb out of that structure is larger.", "On the route with the layers changing roles none of HSE06's inner points lies above the start, so it's given no barrier.", "In PET-MAD the free path passes through a structure 75 meV per formula unit below both polar states. The barrier that is given counts from the start, and the climb out of that structure is larger.", "The structure found as the free path's top lies no higher than an end of its path in HSE06 (-1.5 meV per formula unit), so it's no top there, and isn't given as a barrier."]}, "run_times": ["tighter r²SCAN+rVV10 relaxations of the phases in our DFT code, 6 runs (96 atoms): 68 to 169 s each on 8 vCPUs (AMD EPYC 9755, Intel Xeon).", "one route's r²SCAN+rVV10 relaxations and elastic bands in our DFT code, with starts and steps from PET-MAD, 4 runs (96 atoms): 888 to 2,578 s each on 8 vCPUs (AMD EPYC 9755).", "a search for paths with PET-MAD, and its r²SCAN+rVV10 saddles in our DFT code, 2 runs (96 atoms): 1,492 to 1,615 s each on 16 vCPUs (AMD EPYC 9755, Intel Xeon 6975P-C).", "r²SCAN+rVV10 single points in our DFT code, with a search for lower electronic states and Bader charges (96 atoms): 2,349 s on 8 vCPUs (AMD EPYC 9755).", "the phases, bands and saddle relaxed again in r²SCAN, in our DFT code, with steps from PET-MAD (96 atoms): 730 s on 8 vCPUs (AMD EPYC 9755).", "tighter r²SCAN relaxations of the phases in our DFT code (96 atoms): 340 s on 8 vCPUs (AMD EPYC 9755).", "r²SCAN single points in our DFT code, with a search for lower electronic states (96 atoms): 496 s on 8 vCPUs (AMD EPYC 9755).", "the phases, bands and saddle relaxed again in PBEsol, in our DFT code, with steps from PET-MAD (96 atoms): 2,942 s on 8 vCPUs (AMD EPYC 9755).", "tighter PBEsol relaxations of the phases in our DFT code (96 atoms): 287 s on 8 vCPUs (AMD EPYC 9755).", "PBEsol single points in our DFT code, with a search for lower electronic states (96 atoms): 256 s on 8 vCPUs (AMD EPYC 9755).", "the phases, bands and saddle relaxed again in LDA, in our DFT code, with steps from PET-MAD (96 atoms): 3,021 s on 8 vCPUs (AMD EPYC 9755).", "tighter LDA relaxations of the phases in our DFT code (96 atoms): 224 s on 8 vCPUs (AMD EPYC 9755).", "LDA single points in our DFT code, with a search for lower electronic states (96 atoms): 308 s on 8 vCPUs (AMD EPYC 9755).", "HSE06 single points in our DFT code, with a search for lower electronic states, 2 runs (96 atoms): 18 to 76 s each on one H100.", "r²SCAN+rVV10 single points in our DFT code, with a search for lower electronic states and Berry phases (96 atoms): 4,875 s on 8 vCPUs (Intel Xeon 6975P-C).", "PBEsol single points in our DFT code, with a search for lower electronic states and Berry phases (96 atoms): 1,250 s on 8 vCPUs (AMD EPYC 9755).", "LDA single points in our DFT code, with a search for lower electronic states and Berry phases (96 atoms): 954 s on 8 vCPUs (AMD EPYC 9755)."]}